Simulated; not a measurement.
{"material": "amorphous SiO₂/largely crystalline HfO₂ with an oxide layer of 50% Dy and 50% Gd", "family": "dipole layers between amorphous silica and largely crystalline hafnia", "design": {"dopant": "Dy", "codopant": "Gd", "share": 50}, "added_cations_1e14_per_cm2": {"Dy": 3.63, "Gd": 3.63}, "method": "Learned potentials made this structure. NEP89 quenched the two films, and PET-MAD relaxed them, and then, with every mass set to 25 u, melted the middle of the stack at 5000 K, held it at 3200 K for 4.5 ps, cooled it to 1400 K in 9 ps and then to 100 K, and relaxed it. r²SCAN in VASP at 420 eV (PAW, Γ point, dipole correction) then relaxed it for up to 12 steps, towards 0.12 eV/Å. Atoms tagged 0 stayed where the potentials put them, and those tagged 2 moved as one body. A threshold shift is the vacuum step of a blank, which is the same stack with a layer of HfO₂, less this stack's. The learned potential is poor for open 4f shells, so it melted Y in place of Dy, and only the DFT relaxation tells the two apart. There Dy is trivalent, with its 4f electrons held in the core, so their levels are left out of the gap. The learned potential is poor for open 4f shells, so it melted Y in place of Gd, and only the DFT relaxation tells the two apart. There Gd is trivalent, with its 4f electrons held in the core, so their levels are left out of the gap. Our DFT code has no PAW file of Eu, Gd or Yb with 4f in the core, so VASP calculated these cells. The undoped ones are our DFT code's.", "check_against_measurements": "This method missed its check: for six elements, differences between mean shifts were 0.32 V off, where 0.25 was allowed and predicting no change gives 0.44. That supports a large change's direction, and not its size. The other quantities are unchecked. Measured with Dy alone, in other stacks: about −0.25 V from a 1 nm cap, of which an unknown share reached the interface (Van Elshocht et al., Journal of Vacuum Science and Technology B 27, 209, 2009). Measured with Gd alone, in other stacks: about −0.35 V from a cap of unknown dose, though +0.11 V without the gate's silicon overlayer (Caraveo-Frescas et al., Applied Physics Letters, 2012).", "limits": "There is no silicon channel, gate metal or fixed charge, and the layer was put at the interface by hand. The potentials have no explicit long-range electrostatics. PET-MAD's energies favour large dipoles more than r²SCAN's do, so it probably exaggerates differences between layers. The slab's free faces can set its gap. The melt's height is fixed by an assumed volume for each oxide, which the added thickness mostly repeats.", "note": "This is one small glass. Its step scatters from glass to glass by 0.6 to 1.2 V, depending on the layer, so only the mean of many is a prediction. A state's shares are of its weight inside VASP's PAW spheres, and another division would give other shares.", "caution": "Some of these results are doubtful; see the notes after them.", "zero_of_the_shifts": "The blank only adds HfO₂ to HfO₂, which should shift nothing, yet its vacuum step lies 0.26 ± 0.05 V from that of the stack with no layer, for an unknown cause. So the zero of these shifts is unsure by about that much, and those from the blank were mostly more negative than the measured ones.", "threshold_shift_of_all_cells_V": {"mean": -0.397, "standard_error": 0.07, "cells": 128, "mean_from_the_stack_with_no_layer": -0.133}, "r2SCAN": {"vacuum_step_hafnia_less_silica_eV": -1.914, "slab_gap_eV": 3.907, "highest_filled_state_shares": {"O": 0.9, "Si": 0.01, "Hf": 0.04, "Dy": 0.02, "Gd": 0.04}, "lowest_empty_state_shares": {"O": 0.14, "Si": 0.0, "Hf": 0.85, "Dy": 0.0, "Gd": 0.0}, "threshold_shift_V": 0.545, "largest_force_left_eV_per_angstrom": 1.099, "dopants": {"Dy": {"effective_coordination_number": 4.66, "oxygen_bond_angstrom": 2.224, "share_of_its_oxygens_on_Si": 0.56, "share_of_its_oxygens_on_Hf": 0.56}, "Gd": {"effective_coordination_number": 4.59, "oxygen_bond_angstrom": 2.239, "share_of_its_oxygens_on_Si": 0.86, "share_of_its_oxygens_on_Hf": 0.14}}, "Si_O_Si_bridges": 36, "oxygens_on_one_Si": 25, "O_O_bonds": 0}, "structure_from_the_learned_potentials": {"cell_angstrom": [10.5, 10.5, 29.0], "elements": "O O Si O O O O Si Si O O Si O O O Si O O Si Si Si O O Si O O O Si O O Si Si O O O O O Si Si O O O Si Si O O Si O O Si O O O O O O O O O Si O Si Si O O O O Si Si O O Si Hf O O O Hf Hf O O O Hf O Hf O Hf Hf O O Hf Hf O O O O Hf O O O O Hf Hf O Hf Hf O O O O O O O O O Hf Hf Hf Hf O O O O O Hf O O Hf O O O O Hf O O O Hf Hf O O O Hf O O O O Dy Gd O O O O O O O Gd Gd O Dy Dy Gd O Dy O O", "tags": "10001011101011000110110111110011001110110101000100010101111001010000100011221212111121222222212221121212211211221112122212211111111212221122122111111111111111111111", "positions_angstrom": [[0.134, 2.917, 12.741], [0.514, 7.755, 7.902], [7.578, 5.099, 5.941], [5.448, 2.96, 7.295], [10.1, 0.531, 11.09], [6.96, 9.418, 5.724], [6.415, 5.848, 16.207], [4.4, 3.708, 16.345], [2.51, 0.647, 9.205], [1.35, 4.02, 5.356], [5.524, 0.373, 14.52], [0.034, 3.964, 6.341], [1.241, 1.62, 9.224], [8.862, 7.475, 11.766], [3.249, 5.728, 5.587], [6.077, 6.374, 8.194], [7.47, 6.648, 5.367], [9.193, 4.95, 11.827], [10.223, 1.478, 9.79], [3.808, 7.034, 6.351], [2.345, 6.527, 11.02], [0.385, 2.022, 19.76], [5.039, 7.69, 5.522], [6.236, 9.357, 14.651], [8.323, 4.403, 15.056], [7.342, 9.32, 10.312], [6.108, 5.224, 13.489], [3.741, 9.488, 11.025], [6.71, 7.757, 7.628], [0.316, 5.029, 7.532], [6.287, 10.31, 9.575], [4.33, 0.766, 13.483], [4.504, 6.445, 7.725], [2.979, 3.756, 7.428], [5.112, 8.212, 14.711], [2.627, 0.162, 10.77], [3.59, 5.018, 15.664], [4.164, 3.02, 8.252], [9.409, 3.348, 11.792], [7.188, 9.387, 16.017], [4.05, 3.232, 5.104], [1.963, 6.17, 9.446], [5.555, 2.891, 5.689], [9.845, 6.338, 11.259], [9.461, 0.794, 8.535], [3.743, 1.508, 8.66], [9.966, 0.881, 7.005], [6.353, 1.106, 10.558], [0.534, 10.145, 6.693], [2.902, 4.169, 5.836], [2.411, 9.718, 8.432], [9.861, 6.211, 9.63], [6.595, 4.036, 5.176], [6.238, 6.32, 9.801], [0.008, 2.388, 6.729], [2.948, 7.028, 18.199], [0.884, 6.583, 11.765], [4.841, 9.528, 9.82], [4.553, 2.285, 12.808], [0.559, 6.25, 8.543], [9.084, 4.483, 5.775], [1.822, 2.144, 18.873], [1.488, 8.949, 7.346], [4.651, 3.662, 9.642], [8.576, 0.774, 6.195], [6.12, 1.372, 5.513], [6.996, 5.216, 7.476], [7.029, 0.372, 6.45], [6.781, 4.79, 14.97], [2.605, 8.134, 6.46], [6.599, 0.377, 8.074], [6.583, 7.89, 6.003], [4.36, 0.396, 19.704], [5.776, 0.335, 18.136], [6.491, 5.602, 23.888], [1.572, 0.354, 22.082], [4.267, 3.866, 19.764], [2.683, 9.1, 22.364], [10.398, 4.424, 17.998], [9.349, 3.852, 21.884], [5.48, 5.603, 19.806], [1.488, 5.556, 18.746], [5.469, 2.21, 19.722], [9.36, 3.986, 19.71], [4.049, 2.104, 23.852], [1.752, 8.89, 18.225], [0.097, 0.35, 23.469], [4.102, 0.354, 21.888], [9.298, 2.103, 23.843], [2.686, 2.103, 22.373], [7.933, 5.601, 22.36], [9.296, 5.606, 23.839], [6.493, 9.096, 23.889], [5.537, 7.521, 18.048], [1.24, 2.102, 23.896], [5.348, 0.348, 23.473], [4.1, 3.85, 21.889], [8.196, 9.06, 20.23], [2.501, 3.712, 18.653], [6.818, 3.849, 22.081], [4.302, 7.369, 19.777], [5.346, 7.348, 23.466], [5.5, 9.125, 19.977], [5.347, 3.849, 23.474], [7.935, 2.1, 22.366], [8.196, 5.637, 20.16], [0.205, 5.611, 20.231], [1.569, 3.851, 22.083], [8.386, 0.119, 18.304], [4.425, 10.03, 12.383], [9.347, 7.35, 21.877], [6.819, 0.35, 22.079], [2.974, 9.044, 20.043], [2.823, 0.686, 14.129], [7.174, 1.875, 18.301], [0.094, 3.851, 23.472], [2.147, 0.802, 16.222], [2.683, 5.603, 22.366], [1.239, 5.604, 23.89], [9.351, 0.355, 21.881], [0.45, 7.256, 18.209], [4.097, 7.349, 21.882], [6.492, 2.098, 23.892], [6.904, 9.094, 18.461], [8.281, 2.069, 20.095], [5.025, 4.105, 17.8], [9.667, 0.325, 19.856], [7.748, 3.896, 18.345], [5.679, 3.543, 15.31], [2.988, 9.233, 16.643], [2.948, 2.081, 20.282], [0.094, 7.351, 23.464], [0.538, 9.985, 17.035], [1.566, 7.352, 22.072], [4.049, 9.099, 23.839], [7.933, 9.1, 22.358], [6.813, 5.714, 18.243], [2.963, 5.632, 20.278], [6.817, 7.35, 22.071], [1.241, 9.098, 23.889], [9.537, 7.388, 19.742], [9.298, 9.102, 23.834], [4.048, 5.604, 23.844], [0.26, 9.2, 19.797], [8.101, 7.353, 18.265], [4.057, 4.426, 13.51], [6.818, 7.522, 11.529], [3.555, 2.355, 16.238], [8.327, 1.926, 16.602], [8.001, 2.58, 12.119], [1.089, 2.158, 17.385], [7.003, 9.123, 13.227], [9.446, 10.458, 13.729], [0.498, 1.463, 15.168], [8.094, 0.173, 12.043], [0.76, 0.909, 13.037], [3.086, 8.02, 11.121], [4.238, 7.24, 16.281], [9.901, 3.263, 16.075], [5.997, 3.07, 11.143], [2.662, 0.662, 18.433], [9.208, 10.489, 15.891], [3.282, 5.521, 11.876], [9.708, 2.957, 10.197]]}, "structure_after_r2SCAN": {"cell_angstrom": [10.5, 10.5, 29.0], "elements": "O O Si O O O O Si Si O O Si O O O Si O O Si Si Si O O Si O O O Si O O Si Si O O O O O Si Si O O O Si Si O O Si O O Si O O O O O O O O O Si O Si Si O O O O Si Si O O Si Hf O O O Hf Hf O O O Hf O Hf O Hf Hf O O Hf Hf O O O O Hf O O O O Hf Hf O Hf Hf O O O O O O O O O Hf Hf Hf Hf O O O O O Hf O O Hf O O O O Hf O O O Hf Hf O O O Hf O O O O Dy Gd O O O O O O O Gd Gd O Dy Dy Gd O Dy O O", "tags": "10001011101011000110110111110011001110110101000100010101111001010000100011221212111121222222212221121212211211221112122212211111111212221122122111111111111111111111", "positions_angstrom": [[0.169, 2.905, 12.844], [0.514, 7.755, 7.902], [7.578, 5.099, 5.941], [5.448, 2.96, 7.295], [10.096, 0.513, 11.044], [6.96, 9.418, 5.724], [6.475, 6.118, 15.875], [4.517, 3.939, 16.052], [2.508, 0.655, 9.188], [1.35, 4.02, 5.356], [5.778, 0.608, 14.219], [0.034, 3.964, 6.341], [1.247, 1.638, 9.204], [8.882, 7.481, 11.763], [3.249, 5.728, 5.587], [6.077, 6.374, 8.194], [7.47, 6.648, 5.367], [9.312, 4.956, 11.848], [10.235, 1.488, 9.77], [3.808, 7.034, 6.351], [2.357, 6.606, 10.946], [0.388, 2.335, 19.372], [5.039, 7.69, 5.522], [6.251, 9.525, 14.547], [8.43, 4.655, 14.749], [7.3, 9.296, 10.326], [6.2, 5.431, 13.183], [3.782, 9.531, 10.956], [6.71, 7.757, 7.628], [0.316, 5.029, 7.532], [6.302, 10.316, 9.559], [4.496, 0.931, 13.252], [4.504, 6.445, 7.725], [2.979, 3.756, 7.428], [4.944, 8.619, 14.679], [2.618, 0.176, 10.762], [3.642, 5.152, 15.293], [4.164, 3.02, 8.252], [9.472, 3.351, 11.847], [7.178, 9.571, 15.913], [4.05, 3.232, 5.104], [1.978, 6.204, 9.402], [5.555, 2.891, 5.689], [9.886, 6.365, 11.261], [9.461, 0.794, 8.535], [3.743, 1.508, 8.66], [9.966, 0.881, 7.005], [6.42, 1.149, 10.495], [0.534, 10.145, 6.693], [2.902, 4.169, 5.836], [2.411, 9.718, 8.432], [9.878, 6.201, 9.642], [6.595, 4.036, 5.176], [6.256, 6.233, 9.795], [0.008, 2.388, 6.729], [2.895, 7.303, 17.861], [0.921, 6.695, 11.734], [4.831, 9.582, 9.725], [4.714, 2.411, 12.544], [0.559, 6.25, 8.543], [9.084, 4.483, 5.775], [1.833, 2.454, 18.522], [1.488, 8.949, 7.346], [4.62, 3.708, 9.619], [8.576, 0.774, 6.195], [6.12, 1.372, 5.513], [6.996, 5.216, 7.476], [7.029, 0.372, 6.45], [6.894, 5.05, 14.679], [2.605, 8.134, 6.46], [6.599, 0.377, 8.074], [6.583, 7.89, 6.003], [4.372, 0.702, 19.358], [5.729, 0.618, 17.801], [6.491, 5.874, 23.513], [1.572, 0.626, 21.707], [4.258, 4.172, 19.429], [2.683, 9.373, 21.988], [10.395, 4.653, 17.621], [9.349, 4.124, 21.508], [5.466, 5.894, 19.514], [1.434, 5.822, 18.402], [5.461, 2.517, 19.346], [9.352, 4.215, 19.322], [4.049, 2.376, 23.477], [1.65, 9.146, 18.041], [0.097, 0.622, 23.094], [4.102, 0.626, 21.513], [9.298, 2.375, 23.468], [2.686, 2.376, 21.997], [7.933, 5.873, 21.985], [9.296, 5.878, 23.464], [6.493, 9.369, 23.513], [5.484, 7.734, 17.715], [1.24, 2.374, 23.521], [5.348, 0.62, 23.098], [4.1, 4.123, 21.513], [8.167, 9.296, 19.858], [2.511, 4.021, 18.32], [6.818, 4.121, 21.706], [4.271, 7.627, 19.422], [5.346, 7.621, 23.091], [5.436, 9.39, 19.61], [5.347, 4.122, 23.098], [7.935, 2.373, 21.99], [8.174, 5.883, 19.796], [0.173, 5.839, 19.87], [1.569, 4.124, 21.707], [8.255, 0.384, 18.01], [4.526, 10.108, 12.262], [9.347, 7.622, 21.502], [6.819, 0.622, 21.703], [2.933, 9.31, 19.704], [3.008, 0.897, 13.939], [7.163, 2.141, 17.972], [0.094, 4.124, 23.096], [2.339, 1.058, 15.948], [2.683, 5.875, 21.991], [1.239, 5.876, 23.515], [9.351, 0.627, 21.506], [0.392, 7.535, 17.884], [4.097, 7.621, 21.507], [6.492, 2.37, 23.517], [6.857, 9.342, 18.104], [8.3, 2.335, 19.712], [5.03, 4.496, 17.492], [9.718, 0.537, 19.401], [7.718, 4.152, 17.986], [5.832, 3.78, 15.061], [2.637, 9.532, 16.353], [2.957, 2.388, 19.932], [0.094, 7.623, 23.088], [0.322, 10.439, 17.346], [1.566, 7.624, 21.696], [4.049, 9.371, 23.463], [7.933, 9.372, 21.983], [6.812, 5.97, 17.944], [2.935, 5.918, 19.919], [6.817, 7.623, 21.696], [1.241, 9.37, 23.513], [9.486, 7.646, 19.415], [9.298, 9.374, 23.458], [4.048, 5.876, 23.468], [0.22, 9.355, 19.647], [8.06, 7.608, 17.929], [4.183, 4.466, 13.222], [6.804, 7.429, 11.576], [3.774, 2.539, 15.979], [8.45, 2.143, 16.302], [8.074, 2.586, 12.171], [1.222, 2.472, 16.979], [7.02, 9.048, 13.21], [9.499, 10.39, 13.651], [0.588, 1.37, 15.026], [8.068, 0.169, 12.033], [0.84, 0.8, 12.905], [3.119, 8.073, 11.073], [4.188, 7.304, 16.003], [10.003, 3.431, 15.656], [6.234, 3.211, 10.903], [2.702, 0.965, 18.119], [9.254, 10.645, 15.773], [3.298, 5.596, 11.759], [9.752, 2.96, 10.243]]}, "notes_on_the_results": {"known_limit": "Where our DFT code holds a lanthanide's 4f shell in the core, it uses pslibrary's PAW files with an added f projector. That projector was set by agreement with VASP, so a repeat in VASP isn't wholly independent. "}, "run_times": ["melt and quench of 2 cells with the learned potential PET-MAD, 64 runs (164 atoms): 2,118 to 5,476 s each on 4 vCPUs (AMD EPYC, Intel Xeon).", "r²SCAN relaxation in VASP, 128 runs (164 atoms): 1,031 to 5,583 s each on 16 vCPUs (AMD EPYC, Intel Xeon).", "HSE06 single point in VASP, 4 runs (164 atoms): 1,487 to 2,239 s each on 16 vCPUs (AMD EPYC)."]}